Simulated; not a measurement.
{"material": "amorphous Si₇₀B₂₅Zr₅ oxynitride with 55% N", "family": "silicate glasses and oxynitrides", "design": {"base": "Si", "second": "Zr", "second_percent": 5, "third": "B", "third_percent": 25, "fourth": null, "fourth_percent": 0, "nitrogen": 55}, "nominal_atomic_percent": {"B": 10.12, "N": 32.74, "O": 26.79, "Si": 28.33, "Zr": 2.02}, "method": "One cell of this glass, which learned potentials quenched from the melt and DFT then relaxed. One cell's values scatter about the glass's. Springs kept the hot anions from pairing. So fast a quench leaves more disorder than a real glass has, and the composition may really crystallise or unmix. VASP then calculated the cells in r²SCAN+rVV10 at one k-point, without spin. A cell counts as relaxed if no force is over 0.15 eV/Å. A learned potential proposes how the ions follow a strain or a field, and directions in which it slides are pinned. That can leave one cell's modulus a fifth too high. The moduli are Voigt's averages, an upper bound. Neighbours are counted within 1.32 times the cation's usual distance to its three nearest anions, and their means are over the cations. The mean bond length averages each kind of bond's median. The formation energy is from the elements' crystals and molecules, whose runs had their own cutoff and k-meshes, with no correction. The electrons' responses are plain r²SCAN's. The spectrum is of independent electrons on a finer mesh, with the empty bands raised by HSE06's shift. Tauc's line is fitted where α is 30,000 to 200,000 per cm, and no gap is given where it ends well below the cells' lowest transitions. The index is at 633 nm, from ε∞ in a finite field, with that spectrum's dispersion.", "check_against_measurements": {"summary": "Against measurements on dense films and bulk glasses of oxides and oxynitrides, this method's mean error, and its root-mean-square error in a change, were: density 1% low and 5% (45 cases); Young's modulus 18% low and 21% (29 cases); index 1% high and 3% (34 cases); dielectric constant κ 3% low and 37% (76 cases); Tauc gap 13% low and 23% (31 cases, and 1 with no value). Over amorphous materials of all sorts, they were 1% high and 2% for 50 bond lengths, and 1% high and 13% for 53 coordination numbers. No formation energy or thermal conductivity was compared.", "properties": {"density": {"bar": "met", "least_change_taken_as_resolved": "12%"}, "Young's modulus": {"bar": "missed, with an error in a change of 21% (23% among films), against a bar of 11% and 64% for predicting no change", "least_change_taken_as_resolved": "26%"}, "refractive index": {"bar": "missed, with an error in a change of 4.1% among films, against a bar of 3.5% and 19% for predicting no change", "least_change_taken_as_resolved": "7%"}, "dielectric constant κ": {"bar": "missed, with an error in a change of 37% (45% among films), against a bar of 15% and 90% for predicting no change", "least_change_taken_as_resolved": "57%"}, "Tauc gap": {"bar": "missed, with an error in a change of 23%, against a bar of 9% and 39% for predicting no change", "least_change_taken_as_resolved": "26%"}, "mean bond length": {"bar": "missed, with an error in a change of 2.7% among films, against a bar of 2% and 22% for predicting no change", "least_change_taken_as_resolved": "4%"}, "mean coordination number": {"bar": "missed, with an error in a change of 13% (15% among films), against a bar of 10% and 69% for predicting no change", "least_change_taken_as_resolved": "17%"}}}, "caution": "Some of these results are doubtful; see the notes after them.", "atoms_in_the_cell": {"B": 10, "N": 34, "O": 28, "Si": 30, "Zr": 2}, "density_g_per_cm3": 2.886, "youngs_modulus_gpa": 158.216, "mean_coordination": 3.905, "mean_bond_length_angstrom": 1.695, "formation_energy_ev_per_atom": -1.822, "bulk_modulus_gpa": 103.384, "shear_modulus_gpa": 63.544, "failures": [], "structure_from_the_learned_potential": {"cubic_cell_side_angstrom": 10.602, "positions_angstrom": {"B": [[8.307, 0.892, 3.84], [2.923, 4.895, 0.52], [4.524, 3.432, 3.391], [3.649, 8.12, 9.799], [2.427, 4.192, 4.542], [9.071, 10.115, 2.728], [4.944, 6.51, 0.605], [1.526, 8.636, 2.908], [1.183, 6.783, 1.189], [5.377, 0.398, 1.96]], "N": [[5.229, 3.408, 4.704], [9.843, 6.718, 8.083], [0.937, 7.419, 2.481], [7.288, 1.931, 3.96], [1.385, 1.146, 10.051], [7.368, 9.01, 7.736], [6.032, 8.823, 5.304], [2.088, 5.981, 7.99], [1.859, 5.518, 1.217], [5.032, 0.13, 3.351], [1.137, 4.659, 4.057], [4.142, 7.717, 0.491], [7.905, 10.094, 3.667], [2.843, 9.305, 9.978], [2.842, 4.165, 5.941], [8.807, 4.96, 0.011], [6.672, 0.865, 1.379], [9.519, 9.086, 1.903], [2.734, 9.299, 2.47], [2.951, 3.417, 0.421], [8.371, 6.577, 2.365], [5.258, 2.58, 7.059], [4.278, 5.289, 0.359], [3.113, 3.799, 3.324], [8.514, 7.675, 10.318], [6.306, 0.81, 8.97], [9.72, 0.756, 3.284], [5.319, 3.145, 2.165], [0.608, 7.356, 10.565], [4.602, 10.572, 0.869], [3.667, 1.457, 9.159], [6.317, 6.386, 1.014], [4.901, 5.265, 7.317], [8.127, 3.423, 2.066]], "O": [[6.223, 5.87, 3.805], [0.231, 3.565, 1.712], [4.843, 9.884, 7.329], [7.047, 6.554, 6.448], [9.204, 5.396, 4.572], [6.503, 6.788, 8.948], [9.924, 10.022, 10.105], [1.97, 10.534, 7.66], [0.344, 6.867, 5.524], [9.489, 2.2, 10.492], [0.336, 0.677, 5.677], [2.083, 0.909, 3.715], [0.264, 4.398, 6.556], [6.896, 0.76, 6.283], [6.454, 9.186, 10.241], [7.819, 4.759, 8.154], [3.405, 9.763, 5.119], [4.054, 7.539, 8.675], [0.169, 4.816, 9.189], [1.973, 3.259, 8.357], [0.04, 9.064, 7.115], [0.765, 9.285, 3.944], [10.118, 0.946, 8.127], [5.559, 3.128, 9.918], [3.762, 7.515, 6.229], [7.544, 3.504, 5.876], [8.807, 8.087, 5.605], [6.116, 8.363, 2.718]], "Si": [[5.174, 2.08, 8.682], [9.845, 8.603, 0.294], [8.011, 6.304, 0.69], [1.551, 4.262, 2.413], [0.064, 5.236, 5.188], [4.451, 8.969, 6.042], [3.671, 6.514, 7.518], [3.548, 9.245, 0.973], [2.553, 0.153, 9.162], [6.895, 2.31, 2.257], [6.653, 6.839, 2.61], [6.397, 10.459, 7.552], [3.336, 10.422, 3.652], [9.17, 5.24, 8.932], [4.527, 3.893, 6.255], [10.052, 7.656, 6.684], [10.323, 0.985, 9.769], [6.281, 9.564, 3.793], [0.573, 0.358, 4.116], [6.455, 2.279, 5.658], [9.365, 3.519, 0.921], [6.538, 5.702, 7.73], [7.272, 8.133, 6.251], [2.405, 2.479, 9.722], [0.442, 0.036, 7.149], [6.076, 0.12, 10.518], [1.732, 4.403, 7.279], [7.267, 8.194, 9.276], [0.716, 6.397, 9.034], [4.71, 3.635, 0.6]], "Zr": [[9.713, 7.607, 3.474], [7.539, 4.328, 4.046]]}}, "structure_relaxed_by_dft": {"cubic_cell_side_angstrom": 10.579, "positions_angstrom": {"B": [[8.302, 0.886, 3.835], [2.91, 4.898, 0.502], [4.517, 3.412, 3.383], [3.641, 8.089, 9.776], [2.416, 4.169, 4.536], [9.071, 10.107, 2.692], [4.937, 6.493, 0.594], [1.518, 8.613, 2.919], [1.183, 6.791, 1.187], [5.368, 0.4, 1.96]], "N": [[5.201, 3.361, 4.705], [9.828, 6.71, 8.06], [0.916, 7.407, 2.488], [7.271, 1.918, 3.955], [1.372, 1.132, 10.026], [7.342, 8.973, 7.73], [6.009, 8.801, 5.302], [2.092, 5.968, 7.976], [1.862, 5.531, 1.211], [5.023, 0.132, 3.344], [1.13, 4.642, 4.047], [4.12, 7.688, 0.498], [7.902, 10.059, 3.657], [2.837, 9.283, 9.945], [2.821, 4.14, 5.937], [8.791, 4.96, 0.017], [6.671, 0.86, 1.374], [9.53, 9.092, 1.862], [2.726, 9.271, 2.469], [2.935, 3.41, 0.441], [8.357, 6.594, 2.361], [5.255, 2.56, 7.054], [4.272, 5.28, 0.319], [3.112, 3.789, 3.319], [8.499, 7.656, 10.285], [6.305, 0.794, 8.957], [9.7, 0.775, 3.265], [5.31, 3.13, 2.158], [0.616, 7.367, 10.528], [4.588, 10.555, 0.872], [3.662, 1.454, 9.153], [6.3, 6.354, 1.029], [4.888, 5.226, 7.316], [8.133, 3.416, 2.075]], "O": [[6.226, 5.831, 3.824], [0.248, 3.552, 1.693], [4.813, 9.859, 7.323], [7.029, 6.526, 6.451], [9.181, 5.402, 4.571], [6.486, 6.741, 8.954], [9.857, 10.016, 10.027], [1.965, 10.523, 7.625], [0.36, 6.87, 5.521], [9.457, 2.21, 10.454], [0.345, 0.726, 5.642], [2.092, 0.93, 3.681], [0.253, 4.384, 6.539], [6.878, 0.738, 6.268], [6.41, 9.141, 10.233], [7.82, 4.73, 8.134], [3.38, 9.747, 5.114], [4.073, 7.529, 8.647], [0.176, 4.807, 9.165], [1.975, 3.252, 8.357], [0.013, 9.087, 7.067], [0.757, 9.293, 3.939], [10.1, 0.996, 8.085], [5.559, 3.107, 9.91], [3.752, 7.481, 6.207], [7.54, 3.47, 5.886], [8.776, 8.067, 5.587], [6.076, 8.322, 2.733]], "Si": [[5.175, 2.061, 8.676], [9.83, 8.601, 0.26], [7.989, 6.302, 0.691], [1.564, 4.259, 2.4], [0.069, 5.242, 5.178], [4.428, 8.943, 6.028], [3.676, 6.491, 7.506], [3.537, 9.221, 0.969], [2.549, 0.153, 9.129], [6.894, 2.309, 2.245], [6.638, 6.805, 2.624], [6.377, 10.418, 7.542], [3.33, 10.402, 3.642], [9.155, 5.244, 8.919], [4.501, 3.858, 6.248], [10.029, 7.656, 6.67], [10.287, 0.996, 9.73], [6.268, 9.537, 3.787], [0.579, 0.392, 4.082], [6.435, 2.251, 5.645], [9.35, 3.524, 0.917], [6.523, 5.66, 7.729], [7.245, 8.103, 6.244], [2.396, 2.466, 9.721], [0.438, 0.073, 7.109], [6.065, 0.109, 10.504], [1.715, 4.391, 7.278], [7.239, 8.161, 9.266], [0.726, 6.395, 9.014], [4.698, 3.631, 0.601]], "Zr": [[9.671, 7.631, 3.473], [7.55, 4.294, 4.074]]}}, "notes_on_the_results": {"known_limit": "Over the 6 cells of amorphous Si₇₀B₂₅Zr₅ oxynitride with 55% N, 5 of the 61 B atoms have only two neighbours. The learned potential's fast quench often leaves such atoms, so boron's coordination here, and the properties that depend on it, needn't be a real glass's."}, "run_times": ["melt and quench on the learned potential PET-MAD-S 1.6 (with VASP's single points, to correct its pressure), 6 runs (96 to 104 atoms): 6,029 to 6,656 s each on 4 vCPUs (AMD EPYC).", "r²SCAN+rVV10 relaxation in VASP, 6 runs (96 to 104 atoms): 163 to 772 s each on 16 vCPUs (AMD EPYC).", "r²SCAN response to a field in VASP, 4 runs (96 to 104 atoms): 722 to 1,218 s each on 16 vCPUs (AMD EPYC, Intel Xeon).", "r²SCAN+rVV10 force constants in VASP, 4 runs (96 to 104 atoms): 462 to 734 s each on 16 vCPUs (AMD EPYC).", "r²SCAN+rVV10 elastic constants in VASP, 6 runs (96 to 104 atoms): 594 to 1,193 s each on 16 vCPUs (AMD EPYC, Intel Xeon).", "HSE06 levels in VASP, 4 runs (96 to 104 atoms): 104 to 141 s each on 16 vCPUs (AMD EPYC, Intel Xeon).", "r²SCAN optical spectrum in VASP, 4 runs (96 to 104 atoms): 407 to 693 s each on 16 vCPUs (AMD EPYC, Intel Xeon)."]}